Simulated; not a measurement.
{"formula": "Y2W2O7", "space_group": "C2/m", "property": "surface energy and band edges", "of": {"face": "(0 0 1)", "terminations": ["3 O, with YW3 at 0.65 Å, 3 O at 1.27 Å and 2 O at 2.70 Å beneath it as cut", "3 O, with O at 0.23 Å beneath it as cut"]}, "method": {"name": "r²SCAN+U (U = 3 eV on W) on a slab", "program": "dft"}, "notes": ["The cut breaks 8.9 Y–O (2.27 to 2.43 Å) and 6.6 W–O (2.08 to 2.13 Å) bonds per nm², for the two new faces together.", "The slab's two sides differ, so its energy and stress are their means, and any pair of numbers is in the order of the terminations.", "In the slab, the orbitals that have a U started from the crystal's own filling. The free atoms were slightly shaken. The outer ions' other fillings weren't searched, and one may lie lower.", "The slab is bare and stoichiometric. A learned potential (PET-OMat) chose its cut and starting positions, from which r²SCAN+U relaxed it, with its middle held.", "The values leave out spin–orbit coupling.", "The remaining notes are on the crystal's structure and ground state.", "The gap in r²SCAN+U may be too narrow, but a U on Mo or W can also open a gap in a crystal that is really a metal.", "The magnetic orders were compared without spin–orbit coupling, which is strong on W, and can change which is lowest.", "r²SCAN+U can choose the wrong magnetic order, or give one to a crystal that really has none."], "caution": "Some of these results are doubtful; see the notes after them.", "values": {"mean_surface_energy_J_per_m2": null, "ionisation_energy_eV": null, "electron_affinity_eV": null}, "structure": {"cell": {"a": 12.416, "b": 7.274, "c": 7.307, "beta": 123.97}, "sites": [["Y", "2a", 0, 0, 0], ["Y", "2c", 0, 0, 0.5], ["Y", "4e", 0.25, 0.25, 0], ["W", "2b", 0, 0.5, 0], ["W", "2d", 0, 0.5, 0.5], ["W", "4f", 0.25, 0.25, 0.5], ["O", "4i", 0.1243, 0, 0.8749], ["O", "4i", 0.1628, 0, 0.3929], ["O", "4i", 0.4094, 0, 0.1522], ["O", "8j", 0.1199, 0.2929, 0.1621], ["O", "8j", 0.1309, 0.2753, 0.6039]], "relaxed_in": "r²SCAN+U (U = 3 eV on W)", "starting_structure": "a calculated one from the Alexandria database", "slab": {"atoms": 88, "thickness_A": 12.1, "surface_cell": {"a": 7.27, "b": 12.42, "gamma": 90.0}}}, "ground_state": {"method": "r²SCAN+U", "program": "dft", "energy_above_hull_meV_per_atom": 52, "magnetic_order": "antiferromagnetic", "kind_of_order_is_decided_in_this_method": false}, "notes_on_the_results": {"notes": ["Those differ slightly, which adds to the error of any difference between the runs, and can by itself fail a check.", "The slab, or the cell that it's set against, may not have kept the crystal's state of spins and orbitals. So its figures are unreliable, and none is given as a value.", "The remaining notes are on the crystal's structure and ground state.", "Another structure of this formula, one from the Materials Project in space group I4_1/a, lies 5 meV per atom below the crystal.", "The lowest calculated mixture of competing phases rests on the fitted energy of W, with which that metal's compounds are usually off by 0.1 eV for each of its atoms, and seldom by over 0.3. Alloys and other metal-rich compounds of W are left out in r²SCAN+U, and one of them might lower the mixture.", "The magnetic order is undecided, since the lowest states are too close to rank with confidence.", "In its magnetic order, a distortion shifts atoms by up to 0.05 Å, which is averaged out in the structure that is given.", "The ground state's band edges weren't searched for again with spin–orbit coupling, so its gap with that may be too wide."], "on_the_method": {"known_error": "None applies, since it gives no value."}}, "run_times": {"this_property": ["The learned potential PET-OMat, first guess at the structure, which DFT may not use (44 atoms): 8 s on 4 vCPUs (AMD EPYC).", "The learned potential PET-OMat, screening and relaxations of candidate slabs, 6 runs: from 12 s (at most 96 atoms) to 7.7 min (at most 96 atoms, 7 faces) on 16 vCPUs, summing to 27 min.", "r²SCAN+U single point, 11 runs (spin-polarised): from 23 s (44 atoms, 3×3×3 k-mesh) to 17 min (132 atoms, 6 k-points, cell with vacuum) on 16 vCPUs, summing to 59 min.", "r²SCAN+U relaxation in a fixed cell, 5 runs (spin-polarised): from 1.9 min (44 atoms, 28 k-points, 7 steps) to 22 min (88 atoms, 6 k-points, cell with vacuum, 19 steps) on 16 vCPUs (Intel Xeon), summing to 55 min.", "r²SCAN+U single point, 3 runs (132 atoms, spin-polarised, cell with vacuum): from 22 min (6 k-points) to 3.5 h (40 k-points) on 32 vCPUs (Intel Xeon), summing to 4.4 h.", "r²SCAN+U single point (88 atoms, 9 k-points, spin-polarised, cell with vacuum): 34 min on 16 vCPUs (Intel Xeon).", "r²SCAN+U single point, with its SCF unconverged, 2 runs (132 atoms, 6 k-points, spin-polarised, cell with vacuum): 48 to 72 min each on 32 vCPUs (Intel Xeon).", "r²SCAN+U single point, out of memory (132 atoms, 6 k-points, spin-polarised, cell with vacuum): 12 s on 32 vCPUs (Intel Xeon).", "r²SCAN+U single point with band energies (44 atoms, 15 k-points, bands at 1 k-point, spin-polarised): 30 s on 16 vCPUs (Intel Xeon).", "HSE06 single point with band energies, 2 runs (44 atoms, 15 k-points, bands at 2 k-points, spin-polarised): 64 s to 2.8 min each on 32 vCPUs.", "PBEsol+U single point, 2 runs (44 atoms, 4 k-points, spin-polarised): 17 to 34 s each on 4 vCPUs (Intel Xeon 6975P-C).", "PBEsol+U search for the lowest filling of the orbitals (44 atoms, 4 k-points, spin-polarised, light settings): 4.2 min on 4 vCPUs (Intel Xeon 6975P-C).", "Together these used 255 vCPU-hours.", "These runs were for 7 cuts of its faces together."]}}